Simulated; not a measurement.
{"formula": "ScTiPd2", "space_group": "Fm-3m", "property": "magnetic ground state among collinear orders", "method": {"name": "r²SCAN", "program": "dft", "known_error": "On metals with no moment on V to Ni or in an f shell in our tests, it told rightly whether a magnet has a net moment or is an antiferromagnet in 4 of 7, gave moments to 7 of 18 that have no magnetic order, and made weak magnets' moments several times too large. Its competing phases and elements may have used any of our builds. Put on one zero, their energies agreed within 0.13 meV per atom in nine of ten, but about one magnetic run in fifty ended in another state."}, "notes": ["The moments are spins alone, and a site's is that within a sphere whose radius is about 0.4 of its atom's shortest bond."], "caution": "Some of these results are doubtful; see the notes after them.", "structure": {"cell": {"a": 6.453}, "sites": [["Sc", "4a", 0, 0, 0], ["Ti", "4b", 0.5, 0.5, 0.5], ["Pd", "8c", 0.25, 0.25, 0.25]], "relaxed_in": "r²SCAN", "starting_structure": "a calculated one from the Alexandria database"}, "values": {"magnetic_order": "antiferromagnetic", "kind_of_order_is_decided_in_this_method": true, "net_moment_μB_per_formula_unit": 0.0, "site_moments_μB": {"Ti": [0.53, -0.53]}, "list_of_orders": [{"order": "parallel spins", "energy_meV_per_magnetic_atom": 0}, {"order": "the ground state's order (spins opposed in half of the Ti–Ti pairs at 4.56 Å)", "energy_meV_per_magnetic_atom": 0.6}, {"order": "no moments", "energy_meV_per_magnetic_atom": 4.6}]}, "ground_state": {"method": "r²SCAN", "program": "dft", "energy_above_hull_meV_per_atom": 92}, "notes_on_the_results": {"notes": ["By their coarse meshes of k-points, the list's energies can be several meV off.", "Spins are opposed in half of the Ti–Ti pairs at 4.56 Å and in all at 6.45 Å. The spins form alternating (111) layers, 3.7 Å apart. DFT often gives a metal weak moments that the real one lacks, so this one's may not be real.", "This is the lowest state found from five collinear starts. The list's distances and energies, per Ti, are from rougher runs with fewer k-points, on the structure relaxed from parallel spins. With the two compared states relaxed and with the full k-points, this state lies 7.3 meV per Ti below parallel spins.", "In its magnetic order, a distortion strains the crystal by up to 0.6%, which is averaged out in the structure that is given."]}}